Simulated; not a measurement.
{"formula": "PrCo2P2", "space_group": "I4/mmm", "property": "surface energy and work function", "of": {"face": "(1 0 3)", "termination": "Co, with P at 0.48 Å beneath it as cut"}, "method": {"name": "r²SCAN on a slab", "program": "our DFT code", "known_error": "In our r²SCAN tests on four faces of Fe and Ni, work functions were 0.25 to 1.0 eV too low, and Fe's mean surface energy matched measurement; other magnets' are untested."}, "notes": ["The surface stress is rough: in our test on one face of a metal, it went from 0.8 to 1.9 N/m with the mesh and the thickness.", "The moments are sizes, for each element's outermost atoms, however deep those lie. Each is within a sphere whose radius is about 0.4 of its atom's shortest bond, so a change in that bond at the face changes the value by that alone.", "The slab is bare and stoichiometric. A learned potential (PET-OMat) chose its cut and starting positions, from which r²SCAN relaxed it. A reconstruction may have been missed, and no other thickness was tried.", "The remaining notes are on the crystal's structure and ground state.", "Pr is calculated as trivalent, with its 4f electrons held in the core, so their moment and levels are left out. Its PAW file is pslibrary's, regenerated with an added f projector that was set by agreement with VASP.", "r²SCAN puts the magnetic metals Cr, Fe and Co too low in energy beside many of their compounds, so one that has been made can seem unstable, most of all where that element is among its competing phases.", "r²SCAN can give a metal moments that are too large, or that the real one lacks, and can choose the wrong order."], "caution": "Some of these results are doubtful; see the notes after them.", "structure": {"cell": {"a": 3.849, "c": 10.407}, "sites": [["Pr", "2a", 0, 0, 0], ["Co", "4d", 0, 0.5, 0.25], ["P", "4e", 0, 0, 0.3545]], "relaxed_in": "r²SCAN", "starting_structure": "a calculated one from the Materials Project", "slab": {"atoms": 20, "thickness_A": 10.3, "surface_cell": {"a": 3.85, "b": 8.01, "gamma": 103.9}}}, "values": {"surface_energy_J_per_m2": 1.16, "work_function_eV": 3.79, "tensile_surface_stress_averaged_over_directions_N_per_m": 1.2, "outer_atoms_move_out_from_slab_middle_A": {"Co": -0.26}, "moment_within_spheres_of_topmost_atoms_μB": {"Co": 1.15}, "their_moment_within_spheres_in_the_crystal_μB": {"Co": 0.84}}, "ground_state": {"method": "r²SCAN", "program": "our DFT code", "energy_above_hull_meV_per_atom": 1, "magnetic_order_without_4f_moments": "ferromagnetic"}, "notes_on_the_results": {"notes": ["Those differ slightly, which adds to the error of any difference between the runs, and can by itself fail a check.", "The slab was started in the crystal's magnetic order, and no other was tried, but the spins of some Co atoms near a face turned over.", "The cut breaks 20.1 Pr–Co (3.24 Å), 13.4 Pr–P (3.11 Å), 6.7 Co–Co (2.72 Å), 6.7 Co–P (2.21 Å) and 3.3 Pr–Pr (3.85 Å) bonds per nm², for the two new faces together.", "The remaining notes are on the crystal's structure and ground state.", "Learned potentials relaxed some other structures of this formula and put them higher, and DFT didn't calculate them, so one may still be lower."]}, "run_times": {"this_property": ["The learned potential PET-OMat, first guess at the structure, which DFT may not use (5 atoms): 8 s on 4 vCPUs (AMD EPYC).", "The learned potential PET-OMat, screening and relaxations of candidate slabs, 3 runs (at most 96 atoms): from 26 s (1 face) to 85 s (12 faces) on 16 vCPUs, summing to 2.6 min.", "Our DFT code, r²SCAN relaxation in a fixed cell, 3 runs (spin-polarised, cell with vacuum): from 19 s (10 atoms, 100 k-points, 4 steps) to 57 s (20 atoms, 50 k-points, 6 steps) on 16 vCPUs (AMD EPYC), summing to 2.0 min.", "Our DFT code, r²SCAN single point, 8 runs (spin-polarised): from 17 s (10 atoms, 225 k-points, cell with vacuum) to 70 s (20 atoms, 105 k-points, cell with vacuum) on 16 vCPUs (AMD EPYC), summing to 6.1 min.", "Our DFT code, r²SCAN relaxation in a fixed cell (20 atoms, 50 k-points, spin-polarised, cell with vacuum, 8 steps): 13 min on 16 vCPUs (AMD EPYC).", "Together these used 6.4 vCPU-hours.", "These runs were for 4 cuts of its faces together."]}}